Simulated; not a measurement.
{"formula": "Mg2Ag4Sn", "space_group": "Immm", "property": "relaxed structure and formation energy", "method": {"name": "r²SCAN", "program": "dft", "known_error": "On alloys and other crystals with few anions or none in our tests, it missed measured formation enthalpies by 0.05 eV per atom and volumes by 1.5% on average. Its competing phases and elements may have used any of our builds. Put on one zero, their energies agreed within 0.13 meV per atom in nine of ten, but about one magnetic run in fifty ended in another state."}, "notes": ["The values with spin–orbit coupling rest on a further run, with no atom moved. All the others leave it out.", "The hull is built from a list of measured and predicted phases of these elements, in the same method. Most of those were relaxed by a learned potential and then loosely by DFT, which in a few left the potential's cell as it was.", "In our tests the cohesive energies of 22 transition metals missed by 0.4 eV per atom on average, and a compound carries its elements' errors in proportion.", "The states at the Fermi level are averaged over about 0.1 eV.", "A label such as Ag1 counts that element's sites, in the structure's order.", "The formation energy is relative to hcp Mg, fcc Ag and grey Sn.", "Our list of phases has no other structure of this formula, so none was compared.", "r²SCAN puts grey tin, the reference for Sn, about 0.1 eV per atom too far below white tin, the metal (against the real difference in Mehl et al., arXiv:2010.07168). So a metal's formation energy can be about 0.1 eV too high for each Sn atom, as our fit to measured intermetallics also finds, with a wide scatter. That changes its energy above the hull only where elemental Sn is a competing phase."], "structure": {"cell": {"a": 3.341, "b": 4.613, "c": 17.957}, "sites": [["Mg", "4i", 0, 0, 0.392], ["Ag", "4i", 0, 0, 0.1346], ["Ag", "4j", 0.5, 0, 0.2645], ["Sn", "2b", 0, 0.5, 0.5]], "relaxed_in": "r²SCAN", "before_relaxation": {"source": "a calculated one from the Alexandria database", "space_group": "Immm", "cell": {"a": 3.735, "b": 4.494, "c": 17.186}, "sites": [["Mg", "4i", 0, 0, 0.3826], ["Ag", "4i", 0, 0, 0.1286], ["Ag", "4j", 0.5, 0, 0.257], ["Sn", "2b", 0, 0.5, 0.5]]}}, "values": {"formation_energy_eV_per_atom": -0.067, "energy_above_hull_meV_per_atom": 73, "cohesive_energy_eV_per_atom": 2.66, "band_gap_eV": 0.0, "states_at_fermi_level_per_eV_per_atom": 0.31, "unenhanced_sommerfeld_coefficient_mJ_per_K2_per_mol_of_atoms": 0.72, "density_g_per_cm3": 7.19, "volume_Å3_per_atom": 19.77, "magnetic_order": "none", "formation_energy_with_spin_orbit_eV_per_atom": -0.068, "band_gap_with_spin_orbit_eV": 0.0, "states_at_fermi_level_with_spin_orbit_per_eV_per_atom": 0.31, "dimensions_of_bonding": 3, "is_polar": false, "nearest_neighbours_Å": {"Mg–Ag": 2.84, "Ag–Ag": 2.87, "Ag–Sn": 2.94}, "neighbours": {"Mg": "6 Ag (2 at 2.84 and 4 at 2.89 Å), 2 Sn at 3.01 Å and 2 Mg at 3.34 Å", "Ag1": "6 Ag (2 at 2.87, 2 at 2.93 and 2 at 3.34 Å), 4 Mg at 2.89 Å and 2 Sn at 2.94 Å [distorted anticuboctahedron]", "Ag2": "2 Mg at 2.84 Å and 10 Ag (8 at 2.87 to 2.93 and 2 at 3.34 Å)", "Sn": "4 Ag at 2.94 Å, 4 Mg at 3.01 Å and 2 Sn at 3.34 Å"}, "lowest_mixture_of_other_formulas": [{"formula": "MgAg3", "space_group": "Cmcm", "share_of_atoms": 0.571, "formation_energy_eV_per_atom": -0.13, "structure_is_by_analogy": true}, {"formula": "MgAgSn", "space_group": "F-43m", "share_of_atoms": 0.429, "formation_energy_eV_per_atom": -0.153, "structure_is_by_analogy": true}], "energy_above_that_mixture_meV_per_atom": 73}, "notes_on_the_results": {"notes": ["DFT reaches this structure both by itself and after a learned potential has taken the relaxation's first steps. No distortion of lower symmetry was looked for, except any that an order of spins or orbitals brings, so the crystal may be unstable against one.", "No lower state came from starting with parallel spins."]}, "run_times": {"relaxation_and_ground_state": ["The learned potential PET-MAD, first guess at the structure, which DFT may not use (7 atoms): 10 s on 4 vCPUs (AMD EPYC).", "r²SCAN single point, 6 runs (7 atoms): from 9 s (240 k-points, light settings) to 19 s (640 k-points) on 4 vCPUs, summing to 86 s.", "r²SCAN relaxation, 4 runs (7 atoms): from 5 s (336 k-points, 2 steps) to 15 s (640 k-points, 7 steps) on 16 vCPUs (AMD EPYC), summing to 43 s.", "r²SCAN relaxation (7 atoms, 144 k-points, 4 steps): 12 s on 4 vCPUs (Intel Xeon).", "r²SCAN single point with band energies (7 atoms, 336 k-points, bands at 286 k-points): 9 s on 16 vCPUs (AMD EPYC).", "r²SCAN single point with density of states (7 atoms, 200 k-points, 1,600-point k-mesh for the density of states): 10 s on 16 vCPUs (AMD EPYC).", "r²SCAN+SOC single point with density of states (7 atoms, 200 k-points, 1,600-point k-mesh for the density of states): 35 s on 16 vCPUs (AMD EPYC).", "Together these used 33 vCPU-minutes."]}}